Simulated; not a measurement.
{"formula": "Y2RuSi", "space_group": "Amm2", "property": "relaxed structure and formation energy", "method": {"name": "r²SCAN", "program": "dft", "known_error": "On alloys and other crystals with few anions or none in our tests, it missed measured formation enthalpies by 0.05 eV per atom and volumes by 1.5% on average. Its competing phases and elements may have used any of our builds. Put on one zero, their energies agreed within 0.13 meV per atom in nine of ten, but about one magnetic run in fifty ended in another state."}, "notes": ["A learned potential took the relaxation's first steps, and DFT finished it. No distortion of lower symmetry was looked for, except any that an order of spins or orbitals brings, so the crystal may be unstable against one.", "The hull is built from a list of measured and predicted phases of these elements, in the same method. Most of those were relaxed by a learned potential and then loosely by DFT, which in a few left the potential's cell as it was.", "In our tests the cohesive energies of 22 transition metals missed by 0.4 eV per atom on average, and a compound carries its elements' errors in proportion.", "The states at the Fermi level are averaged over about 0.1 eV.", "A label such as Y1 counts that element's sites, in the structure's order.", "The formation energy is relative to hcp Y (ferromagnetic in r²SCAN, unlike the real metal; the moments lower that metal by about 40 meV per Y atom), hcp Ru and diamond Si.", "Our list of phases has no other structure of this formula, so none was compared."], "values": {"formation_energy_eV_per_atom": -0.658, "energy_above_hull_meV_per_atom": 53, "cohesive_energy_eV_per_atom": 5.46, "band_gap_eV": 0.0, "states_at_fermi_level_per_eV_per_atom": 0.54, "unenhanced_sommerfeld_coefficient_mJ_per_K2_per_mol_of_atoms": 1.27, "density_g_per_cm3": 5.81, "volume_Å3_per_atom": 21.92, "magnetic_order": "none", "dimensions_of_bonding": 3, "is_polar": true, "nearest_neighbours_Å": {"Ru–Si": 2.43, "Y–Ru": 2.92, "Y–Si": 2.99}, "neighbours": {"Y1": "4 Si at 2.99 Å, 3 Ru (1 at 3.00 and 2 at 3.21 Å) and 8 Y (2 at 3.58, 4 at 3.71 and 2 at 3.81 Å)", "Y2": "4 Ru at 2.92 Å, 3 Si (2 at 3.02 and 1 at 3.27 Å) and 8 Y (2 at 3.58, 4 at 3.71 and 2 at 3.81 Å)", "Ru": "2 Si at 2.43 Å (103° apart) and 7 Y (4 at 2.92, 1 at 3.00 and 2 at 3.21 Å)", "Si": "2 Ru at 2.43 Å (103° apart) and 7 Y (4 at 2.99, 2 at 3.02 and 1 at 3.27 Å)"}, "shortest_distances_of_other_pairs_Å": {"Ru–Ru": 3.81, "Si–Si": 3.81}, "lowest_mixture_of_other_formulas": [{"formula": "Y3Ru2Si3", "space_group": "Cmcm", "share_of_atoms": 0.619, "formation_energy_eV_per_atom": -0.914, "structure_is_from": "our own calculations"}, {"formula": "Y5Ru2", "space_group": "C2/c", "share_of_atoms": 0.333, "formation_energy_eV_per_atom": -0.323, "structure_is_from": "the Materials Project"}, {"formula": "Y5Si3", "space_group": "P6_3/mcm", "share_of_atoms": 0.048, "formation_energy_eV_per_atom": -0.784, "structure_is_from": "the Materials Project"}], "energy_above_that_mixture_meV_per_atom": 53}, "structure": {"cell": {"a": 3.808, "b": 4.254, "c": 10.826}, "sites": [["Y", "2a", 0, 0, 0], ["Y", "2b", 0.5, 0, 0.2805], ["Ru", "2a", 0, 0, 0.7225], ["Si", "2b", 0.5, 0, 0.5826]], "relaxed_in": "r²SCAN", "before_relaxation": {"source": "a calculated one from the Alexandria database", "space_group": "Amm2", "cell": {"a": 3.902, "b": 4.218, "c": 10.725}, "sites": [["Y", "2a", 0, 0, 0], ["Y", "2b", 0.5, 0, 0.281], ["Ru", "2a", 0, 0, 0.7185], ["Si", "2b", 0.5, 0, 0.5803]]}}, "notes_on_the_results": {"notes": ["No lower state came from starting with parallel or opposed spins."]}, "run_times": {"relaxation_and_ground_state": ["The learned potential PET-MAD, first guess at the structure, which DFT may not use (4 atoms): 15 s on 4 vCPUs (AMD EPYC).", "r²SCAN single point, 10 runs: from 7 s (4 atoms, 420 k-points, light settings) to 28 s (8 atoms, 256 k-points, spin-polarised, light settings) on 4 vCPUs (AMD EPYC), summing to 2.4 min.", "r²SCAN single point (8 atoms, 256 k-points, spin-polarised, light settings): 8 s on 16 vCPUs (AMD EPYC).", "r²SCAN relaxation (4 atoms, 448 k-points, 6 steps): 16 s on 4 vCPUs (AMD EPYC).", "r²SCAN relaxation (4 atoms, 2,304 k-points, 5 steps): 19 s on 16 vCPUs (AMD EPYC).", "r²SCAN single point with band energies (4 atoms, 480 k-points, bands at 401 k-points): 17 s on 4 vCPUs (AMD EPYC).", "Together these used 20 vCPU-minutes."]}}